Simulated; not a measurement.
{"formula": "Ni5Pt7", "space_group": "P-1", "property": "relaxed structure and formation energy", "method": {"name": "r²SCAN", "program": "dft", "known_error": "On magnetic metals in our tests, it missed measured formation enthalpies by 0.08 eV per atom and volumes by 2% on average. Its competing phases and elements may have used any of our builds. Put on one zero, their energies agreed within 0.13 meV per atom in nine of ten, but about one magnetic run in fifty ended in another state."}, "notes": ["A learned potential took the relaxation's first steps, and DFT finished it. No distortion of lower symmetry was looked for, except any that an order of spins or orbitals brings, so the crystal may be unstable against one.", "The values with spin–orbit coupling rest on a further run, with no atom moved and the spins started along c. All the others leave it out.", "The hull is built from a list of measured and predicted phases of these elements, in the same method. Most of those were relaxed by a learned potential and then loosely by DFT, which in a few left the potential's cell as it was.", "In our tests the cohesive energies of 22 transition metals missed by 0.4 eV per atom on average, and a compound carries its elements' errors in proportion.", "The states at the Fermi level are averaged over about 0.1 eV.", "A label such as Ni1 counts that element's sites, in the structure's order.", "The formation energy is relative to ferromagnetic fcc Ni and fcc Pt.", "r²SCAN can give a metal moments that are too large, or that the real one lacks, and can choose the wrong order."], "values": {"formation_energy_eV_per_atom": -0.084, "energy_above_hull_meV_per_atom": 45, "cohesive_energy_eV_per_atom": 5.34, "band_gap_eV": 0.0, "states_at_fermi_level_per_eV_per_atom": 0.95, "unenhanced_sommerfeld_coefficient_mJ_per_K2_per_mol_of_atoms": 2.23, "density_g_per_cm3": 16.86, "volume_Å3_per_atom": 13.62, "magnetic_order": "ferromagnetic", "kind_of_order_is_decided_in_this_method": true, "net_moment_μB_per_formula_unit": 7.08, "formation_energy_with_spin_orbit_eV_per_atom": -0.077, "band_gap_with_spin_orbit_eV": 0.0, "states_at_fermi_level_with_spin_orbit_per_eV_per_atom": 1.0, "dimensions_of_bonding": 3, "is_polar": false, "nearest_neighbours_Å": {"Ni–Pt": 2.56}, "neighbours": {"Ni1": "10 Pt (4 at 2.67, 4 at 2.70 and 2 at 2.71 Å) and 2 Ni at 2.67 Å [cuboctahedron]", "Ni2": "7 Pt at 2.56 to 2.70 Å and 5 Ni at 2.65 to 2.71 Å [cuboctahedron]", "Ni3": "9 Pt at 2.58 to 2.76 Å and 3 Ni (1 at 2.69, 1 at 2.70 and 1 at 2.71 Å) [cuboctahedron]", "Pt1 and Pt2": "6 Ni at 2.63 to 2.70 Å and 6 Pt at 2.66 to 2.74 Å [cuboctahedron]", "Pt3": "7 Ni at 2.56 to 2.76 Å and 5 Pt at 2.67 to 2.82 Å [cuboctahedron]", "Pt4": "5 Ni at 2.64 to 2.72 Å and 7 Pt at 2.66 to 2.82 Å [cuboctahedron]"}, "lowest_mixture_of_other_formulas": [{"formula": "NiPt2", "space_group": "I4/mmm", "share_of_atoms": 0.5, "formation_energy_eV_per_atom": -0.125, "structure_is_from": "Alexandria"}, {"formula": "NiPt", "space_group": "P4/mmm", "share_of_atoms": 0.5, "formation_energy_eV_per_atom": -0.132, "structure_is_from": "the Materials Project"}], "energy_above_that_mixture_meV_per_atom": 45}, "structure": {"cell": {"a": 4.661, "b": 5.342, "c": 7.066, "alpha": 68.31, "beta": 89.58, "gamma": 90.22}, "sites": [["Ni", "1a", 0, 0, 0], ["Ni", "2i", 0.1628, 0.0843, 0.3331], ["Ni", "2i", 0.3351, 0.6628, 0.6654], ["Pt", "1c", 0, 0.5, 0], ["Pt", "2i", 0.1694, 0.5878, 0.3357], ["Pt", "2i", 0.3271, 0.1506, 0.6571], ["Pt", "2i", 0.4968, 0.2459, 0.0064]], "relaxed_in": "r²SCAN", "before_relaxation": {"source": "a calculated one from the Alexandria database", "space_group": "P-1", "cell": {"a": 4.692, "b": 5.384, "c": 7.127, "alpha": 68.1, "beta": 89.38, "gamma": 89.99}, "sites": [["Ni", "1a", 0, 0, 0], ["Ni", "2i", 0.1613, 0.0825, 0.3363], ["Ni", "2i", 0.3304, 0.664, 0.6651], ["Pt", "1c", 0, 0.5, 0], ["Pt", "2i", 0.1685, 0.586, 0.3338], ["Pt", "2i", 0.3313, 0.1522, 0.6578], ["Pt", "2i", 0.4933, 0.246, 0.0058]]}}, "notes_on_the_results": {"notes": ["Another structure of this formula, one from Alexandria in space group C2/m, lies 1 meV per atom above the crystal, which counts as a tie, and has nearly the same volume."]}, "run_times": {"relaxation_and_ground_state": ["The learned potential PET-OMat, first guess at the structure, which DFT may not use (12 atoms): 7 s on 4 vCPUs (AMD EPYC).", "r²SCAN single point (12 atoms, 72 k-points, spin-polarised): 47 s on 4 vCPUs (AMD EPYC).", "r²SCAN single point, 48 runs: from 12 s (12 atoms, 320 k-points, light settings) to 2.8 min (24 atoms, 288 k-points, spin-polarised) on 16 vCPUs (AMD EPYC), summing to 53 min.", "r²SCAN relaxation, 2 runs (spin-polarised): 57 s (12 atoms, 240 k-points, 5 steps) and 2.7 min (24 atoms, 120 k-points, 6 steps) on 16 vCPUs (AMD EPYC).", "r²SCAN single point with band energies, 2 runs (12 atoms, 594 k-points, spin-polarised): 1.7 min (bands at 333 k-points) and 1.7 min (bands at 332 k-points) on 16 vCPUs (AMD EPYC).", "r²SCAN single point with density of states (12 atoms, 120 k-points, 960-point k-mesh for the density of states, spin-polarised): 55 s on 16 vCPUs (AMD EPYC).", "r²SCAN+SOC single point with density of states (12 atoms, 120 k-points, 960-point k-mesh for the density of states): 2.8 min on 16 vCPUs (AMD EPYC).", "Together these used 17 vCPU-hours."]}}